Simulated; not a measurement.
{"property": "capture of carriers at a defect's level", "host": "4H-SiC", "formula": "SiC", "space_group": "P6_3mc", "defect": "Zn on a site of Si", "symbol": "Zn_Si", "level": "(+1/0)", "lies_on": "the hexagonal site of Si", "series": ["Capture at the levels of Zn_Si in 4H-SiC", "Capture at the (+1/0) level of Zn_Si in 4H-SiC, alone and with a neighbouring defect", "Capture at the (+1/0) level of defects on a site of Si in 4H-SiC", "Capture at the (+1/0) level of Zn on a group-IV site, in several hosts"], "method": "Every value is calculated by DFT, and not measured, in our plane-wave PAW DFT code. Each is under its method's name: the screened hybrid HSE06; DD-r²SCAN, which is r²SCAN with a share of 1/ε∞ = 0.151 of unscreened exact exchange; the middle-range hybrid HISS; or plain r²SCAN, whose gap is too narrow. The cell has 160 sites, on r²SCAN's lattice, with a shifted 2×2×2 k-mesh and smooth cutoffs centred on 390 eV (HSE06, DD-r²SCAN, HISS and r²SCAN). Each charge's start came from a search of many sites, shapes and spins in r²SCAN and HSE06. HSE06 relaxed those starts. To find two states that a downhill path joins, one charge's structure is then given the other charge and relaxed. Each method relaxed both states at those spins, and followed each along the line through the minima, with closed shells kept unpolarised. Lower electronic states were searched for at both minima's structures, and not at the other points. The points take a looser SCF tolerance than the default, which moved a test's energy by under 0.2 meV. Where the carrier leaves its orbital on the defect, the difference of the two curves is extended as a straight line. Levels have Kumagai and Oba's correction (Phys. Rev. B 89, 195205), and count from that method's own band edges. The ions beyond the cell are added, as a second vibration that a point charge displaces, to the relaxation energies, Huang–Rhys factors, light, barriers and cross-sections. Cross-sections follow Alkauskas, Yan and Van de Walle (Phys. Rev. B 90, 075202), on each method's anharmonic curves. All take HSE06's electron–phonon coupling with the bands within 26 meV of the edge, uncorrected for the cell's charge, and a point charge's Sommerfeld factor at HSE06's harmonic mean mass. That analysis is by our own code. There is no spin–orbit coupling, dispersion term, vibrational entropy or narrowing of the gap by vibrations.", "lab_check": {"result": "This kind missed most of the marks that were set before it was compared with measurements. Only its levels passed. The figures are HSE06's, mostly for Si, Ge and GaN, and no gate oxide or silicon nitride was checked.", "levels": "Passed in HSE06 and DD-r²SCAN, and missed in the other two. 55 of 57 were found, and missed by 0.13 eV on average (10% of the gap), and by up to 0.67. DD-r²SCAN's missed by 0.13, HISS's by 0.18 and r²SCAN's by 0.28. Differences within a host missed by 0.14 eV, which is 90% of their mean size, though those over 0.2 eV had the right sign in 93% of pairs. The only three in oxides (Ga₂O₃ and ZnO) were all about 0.4 eV too shallow (34 to 71% of their depth). HSE06's gaps of GaN and AlN are 8% too narrow, and the other hybrids' 5 to 16% too wide. Oxides' gaps may be further off.", "relaxation_energies": "Missed. 20 were too large by 0.17 eV on average (53% of the measured mean), as an offset and not a factor, and the other hybrids' were larger still. In GaN about 0.07 eV of that comes from how the measured ones are defined. Changes within a host were good to 28%, and those over 0.1 eV had the right sign in 96% of pairs. Ten phonon energies were 37% too low, largely as they leave out the ions beyond the cell.", "light": "Missed. All 16 energies were too low, by 0.45 eV on average (17%; DD-r²SCAN's missed by 12% and HISS's by 11%) and by up to 1.3 in ZnO, though changes over 0.2 eV within a host all had the right sign. Ten widths in GaN were within 11% on average, but their order was unreliable.", "cross_sections": "Missed badly. 30 of 44 got a value. The 16 that release under three times their relaxation energy were off by a median factor of 10, and by up to 10⁵. The other 14 were off by a median factor of about 6,000, and by up to 10¹⁰ or more, nearly all too low, as were all 7 at attractive centres.", "barriers": "Missed. The cross-sections' own had a value for only 11, which missed by 0.02 eV on average, or as much as their size. Of the 16 classical barriers on the curves, 8 were under 0.1 eV, and the rest were 0.12 to 2.3 eV. So a high barrier or a small cross-section here doesn't show that the real capture is slow."}, "known_error": "A random sample, of 69 levels of 25 defects, was repeated in HSE06 in a cell about twice as large, at one k-point. In gaps over 2 eV the levels moved by 0.3% of the gap on average, the relaxation energies by 1.5% of their mean and the barriers by 5% of theirs. In narrower gaps those were 1.3%, 7% and 27%, the last mostly in a few cases. Cross-sections typically moved under twofold, but at worst by over 10⁵ (in Ge). By the later, fuller set of those repeats, about one in nine distances between the minima, and one in seven Huang–Rhys factors, moved by 10% or more. Searching 26 crossings in all coordinates changed their barriers by about 20% of their mean, and lowered 5 by over 0.1 eV. In a small cell, VASP's HSE06 repeated 172 sums of the two relaxation energies to 0.3% of their mean in the wider gaps, and to 0.5% in the narrower. In one more it ended in another electronic state, and was 55% higher. A barrier that rests on an extended curve is rough. Searching 47 defects again, with three times the random moves, found a state that was over 0.1 eV lower at 5 of their 154 stable charges (3%), all in oxides.", "definitions": "Q is the mass-weighted distance along the straight line from the higher charge's minimum (x = 0) to the lower's (x = 1). A charge's relaxation energy is its energy at the other's structure above its own minimum. Its phonon energy is from the cell's curvature along Q about that minimum, and its Huang–Rhys factor counts the phonons in its relaxation. A barrier on the curves is the least classical energy at which the two states meet, with the carrier at its band's edge. Tunnelling or a crossing off the line can make a real activation energy far lower, and a repulsive centre's field adds to it. Marcus's is (released − λ)²/4λ, for the mean relaxation energy λ, where the two are within twofold. A capture is inverted if it releases more than the final charge's relaxation energy. Light's energies are vertical ones, between the level and that band's edge. They're given where they lie in the gap and both charges keep the carrier on the defect, and don't show that it glows. A width is at half height, for a Gaussian. It takes one vibration along the line for all those in the cell, and so is narrower than they would give wherever soft and stiff ones both take part. A cross-section is for direct capture by many phonons alone, into one final structure, and is the coefficient over √(3kT/m), with the density-of-states mass. It leaves out capture through excited or hydrogen-like states, other vibrations, Auger capture and light, so a real one can be far larger. The carrier is taken to be in its band, though many oxides trap holes by themselves. A host's atom between the sites, with an empty site beside it, has sometimes just swung aside by about 1 Å, with its bonds whole. A small v is a vacancy.", "notes_with_values_in_HSE06_unless_they_name_another_method": ["Some of these results are doubtful; see the notes after them."], "band_gap_eV": {"HSE06": 3.14, "DD-r²SCAN": 3.5, "HISS": 3.68, "r²SCAN": 2.61}, "level_above_valence_band_eV": {"HSE06": 0.22, "DD-r²SCAN": 0.36, "HISS": 0.41, "r²SCAN": -0.02}, "distance_between_the_minima_u½Å": {"HSE06": 0.91, "DD-r²SCAN": 1.02, "HISS": 1.21, "r²SCAN": 0.75}, "longest_move_of_an_atom_Å": {"HSE06": 0.08, "DD-r²SCAN": 0.1, "HISS": 0.12, "r²SCAN": 0.07}, "part_of_each_relaxation_energy_from_ions_beyond_the_cell_eV": 0.09, "states": [{"charge": 1, "net_spin_μB": 3, "structure_in_HSE06": "One Zn lies on a 4-fold site of Si, with 4 C at 2.06 to 2.07 Å.", "relaxation_energy_eV": {"HSE06": 0.27, "DD-r²SCAN": 0.31, "HISS": 0.4, "r²SCAN": 0.2}, "phonon_energy_meV": {"HSE06": 43, "DD-r²SCAN": 42, "HISS": 42, "r²SCAN": 41}, "Huang_Rhys_factor": {"HSE06": 5.0, "DD-r²SCAN": 5.9, "HISS": 8.2, "r²SCAN": 3.5}}, {"charge": 0, "net_spin_μB": 2, "structure_in_HSE06": "One Zn lies on a 4-fold site of Si, with 4 C at 1.96 to 2.10 Å.", "relaxation_energy_eV": {"HSE06": 0.32, "DD-r²SCAN": 0.34, "HISS": 0.42, "r²SCAN": 0.23}, "phonon_energy_meV": {"HSE06": 50, "DD-r²SCAN": 46, "HISS": 46, "r²SCAN": 50}, "Huang_Rhys_factor": {"HSE06": 5.4, "DD-r²SCAN": 6.2, "HISS": 8.0, "r²SCAN": 3.6}}], "electron_capture": {"reaction": "Zn_Si(+1) + e⁻ → Zn_Si(0)", "centre": "attractive", "energy_released_eV": {"HSE06": 2.92, "DD-r²SCAN": 3.15, "HISS": 3.27, "r²SCAN": 2.62}, "barrier_rests_on_an_extended_curve_in": "HSE06, DD-r²SCAN, HISS and r²SCAN", "barrier_on_the_curves_eV": {"HSE06": "over 2.5", "DD-r²SCAN": "over 2.5", "HISS": "over 2.5", "r²SCAN": "over 2.5"}, "Marcus's_barrier_eV": {"HSE06": "over 2.5", "DD-r²SCAN": "over 2.5", "HISS": "over 2.5", "r²SCAN": "over 2.5"}, "emitted_light_eV": {"HSE06": 2.6, "DD-r²SCAN": 2.8, "HISS": 2.85, "r²SCAN": 2.39}, "its_width_at_0_K_eV": {"HSE06": 0.36, "DD-r²SCAN": 0.33, "HISS": 0.33}, "absorbed_light_that_frees_the_carrier_eV": {"DD-r²SCAN": 3.45, "HISS": 3.66}, "doubts_on_the_cross_section": "In HSE06 the capture releases over three times its relaxation energy, where one vibration gives far too little, and other routes usually take over. An attractive centre often captures much faster through its hydrogen-like states.", "direct_multiphonon_cross_section_at_300_K_cm²": {"HSE06": "under 1e-24", "DD-r²SCAN": "under 1e-24", "HISS": "under 1e-24", "r²SCAN": "under 1e-24"}, "in_HSE06": {"coupling_eV_per_u½Å": 0.02, "coupling_taken_at": "Zn_Si(0)", "Sommerfeld_factor_at_300_K": 9.5}}, "hole_capture": {"reaction": "Zn_Si(0) + h⁺ → Zn_Si(+1)", "centre": "neutral", "energy_released_eV": {"HSE06": 0.22, "DD-r²SCAN": 0.36, "HISS": 0.41, "r²SCAN": -0.02}, "barrier_rests_on_an_extended_curve_in": "DD-r²SCAN", "barrier_on_the_curves_eV": {"HSE06": 0.0, "DD-r²SCAN": 0.0, "HISS": 0.0, "r²SCAN": 0.06}, "Marcus's_barrier_eV": {"HSE06": 0.01, "DD-r²SCAN": 0.0, "HISS": 0.0, "r²SCAN": 0.06}, "absorbed_light_that_frees_the_carrier_eV": {"HSE06": 0.54, "DD-r²SCAN": 0.7, "HISS": 0.83, "r²SCAN": 0.22}, "no_cross_section": "No usable electron–phonon coupling was obtained."}, "agreement_between_methods": {"the_level_lies": {"in the gap's lower half": "HSE06, DD-r²SCAN and HISS", "outside the gap": "r²SCAN"}, "the_lower_barrier_on_the_curves_is": {"the hole's": "HSE06, DD-r²SCAN, HISS and r²SCAN"}, "the_electron's_capture_is": {"inverted": "HSE06, DD-r²SCAN, HISS and r²SCAN"}, "the_hole's_capture_is": {"not inverted": "HSE06 and r²SCAN", "inverted": "DD-r²SCAN and HISS"}, "range_of_λ_among_the_hybrids_as_percent_of_its_mean": 32}, "atoms_in_HSE06": {"orbital_that_takes_the_carrier": "By Löwdin's projections at x = 0.5 and one k-point, which can make like atoms differ, it has 40% on C4 (mostly p), 8% on C1 (mostly p), 6% on C2 (mostly p) and 6% on Zn1 (mostly p), and 8% on the half of the atoms that is furthest from the defect.", "bonds_and_near_distances_that_change_most_Å_from_+1_to_0": ["C4–Zn1 2.072 → 1.964", "C4–Si2 1.870 → 1.835", "Si4–C4 1.869 → 1.837", "C4–Si3 1.870 → 1.837", "C3–Zn1 2.064 → 2.095", "Si1–C2 1.873 → 1.848"], "columns": "atom | place at x = 0, in Å from the defect's middle | move to x = 1, in Å | moments at x = 0 and 1, in μB | Bader charges likewise", "nearest_atoms": ["Zn1 | 0.00 0.00 0.00 | -0.01 0.00 0.08 | 0.32 0.21 | 0.87 0.86", "C1 | 0.00 -1.95 -0.69 | 0.00 0.02 -0.02 | 0.35 0.31 | -2.33 -2.39", "C2 | -1.69 0.97 -0.69 | 0.02 -0.01 -0.02 | 0.35 0.30 | -2.33 -2.39", "C3 | 1.69 0.97 -0.69 | -0.01 -0.01 -0.02 | 0.35 0.33 | -2.34 -2.37", "C4 | 0.00 0.00 2.07 | 0.00 0.00 -0.03 | 0.36 0.03 | -2.32 -2.63", "Si1 | -1.54 0.89 -2.55 | 0.00 0.00 0.00 | 0.03 0.02 | 2.87 2.88", "Si2 | 1.57 0.91 2.54 | -0.04 -0.02 0.01 | 0.04 0.01 | 2.87 2.87", "Si3 | -1.57 0.90 2.54 | 0.04 -0.02 0.01 | 0.04 0.01 | 2.87 2.87", "Si4 | 0.00 -1.81 2.54 | 0.00 0.05 0.01 | 0.04 0.01 | 2.87 2.87"]}, "curves_in_HSE06": {"columns": "x | Q in u½Å | the cell's energy in eV above its own minimum, of Zn_Si(+1) | of Zn_Si(0). Brackets mark a point that the curve leaves out, as one charge's electrons are changing their state there or before it, and a dash one that wasn't obtained.", "points": ["-3.92 | -3.57 | 2.588 | –", "-2.84 | -2.59 | 1.391 | –", "-1.84 | -1.67 | 0.593 | –", "-0.88 | -0.80 | 0.137 | (0.433)", "0.00 | 0.00 | 0.000 | 0.235", "0.25 | 0.23 | 0.011 | 0.134", "0.50 | 0.46 | 0.046 | 0.061", "0.75 | 0.68 | 0.103 | 0.015", "1.00 | 0.91 | 0.184 | 0.000", "1.76 | 1.60 | (0.569) | 0.149", "2.51 | 2.28 | (1.104) | 0.618", "3.23 | 2.94 | – | 1.421", "3.95 | 3.60 | – | 2.627"]}, "host_crystal": {"primitive_cell_Å": ["3.0779 0.0000 0.0000", "-1.5390 2.6655 0.0000", "0.0000 0.0000 10.0772"], "supercell_matrix": [[0, 4, 0], [2, -1, -1], [-5, -2, 0]], "nearest_image_Å": 12.3, "means_over_directions_in_r²SCAN": {"optical_permittivity": 6.64, "static_permittivity": 10.0, "mean_longitudinal_optical_phonon_meV": 121}, "masses_of_one_band_and_valley_in_HSE06": {"electron": {"density_of_states": 0.35, "harmonic_mean": 0.34}, "hole": {"density_of_states": 1.6, "harmonic_mean": 0.68}}}, "notes_on_the_results": {"notes_with_values_in_HSE06_unless_they_name_another_method": ["In the search for starts Zn_Si(0) had another spin within 0.1 eV, so its spin is undecided.", "In r²SCAN the level lies outside the gap, so one of the two charges would give up its carrier to a band.", "In r²SCAN the carrier changes its orbital on the defect between the minima. The curves keep to one orbital, so barriers beyond that change are less sure."]}, "run_times": ["HSE06 relaxation and search for lower electronic states in our DFT code, 2 runs (160 atoms): 362 to 476 s each on 32 vCPUs (AMD EPYC, Intel Xeon).", "HSE06 relaxation and search for lower electronic states in our DFT code (160 atoms): 33 s on one H100.", "HSE06 in our DFT code: both charges' relaxations, the points of both curves, and the searches for lower electronic states (160 atoms): 186 s on one H100.", "HSE06 relaxation of the perfect supercell, and band edges in the primitive cell, in our DFT code (160 atoms): 12 s on one H200.", "HSE06 electron–phonon couplings with the band edges in our DFT code (160 atoms): 71 s on one H100.", "DD-r²SCAN in our DFT code: both charges' relaxations, the points of both curves, and the searches for lower electronic states (160 atoms): 250 s on one H100.", "DD-r²SCAN relaxation of the perfect supercell, and band edges in the primitive cell, in our DFT code (160 atoms): 15 s on one H100.", "HISS in our DFT code: both charges' relaxations, the points of both curves, and the searches for lower electronic states (160 atoms): 259 s on one H100.", "HISS relaxation of the perfect supercell, and band edges in the primitive cell, in our DFT code (160 atoms): 33 s on one H200.", "r²SCAN in our DFT code: both charges' relaxations, the points of both curves, and the searches for lower electronic states (160 atoms): 995 s on 32 vCPUs (AMD EPYC 9755).", "r²SCAN relaxation of the perfect supercell, and band edges in the primitive cell, in our DFT code (160 atoms): 17 s on 32 vCPUs (AMD EPYC)."]}